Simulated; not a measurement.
{"formula": "TlInS2", "space_group": "I4/mcm", "property": "relaxed structure and formation energy", "method": {"name": "r²SCAN+rVV10", "program": "our DFT code"}, "notes": ["A learned potential took the relaxation's first steps, and DFT finished it. No distortion of lower symmetry was looked for, except any that an order of spins or orbitals brings, so the crystal may be unstable against one.", "The values with spin–orbit coupling rest on a further run, with no atom moved. All the others leave it out. In our tests on six compounds, our DFT code and VASP differed by 0.01 eV per atom on average in the coupling's effect on the formation energy.", "The hull is built from a list of measured and predicted phases of these elements, in the same method. Most of those were relaxed by a learned potential and then loosely by DFT, which in a few left the potential's cell as it was.", "Without spin–orbit coupling, which lowers free atoms of Tl, Pb, Bi and Po, the cohesive energy is too high.", "The formation energy is relative to hcp Tl, fcc In and orthorhombic S₈.", "Without spin–orbit coupling, a narrow gap in r²SCAN+rVV10 of a compound of Sb, Te, Hg or Tl can be too wide as well as too narrow.", "With spin–orbit coupling a gap in r²SCAN+rVV10 is usually too narrow, so it needn't be nearer the real one than the gap without."], "structure": {"cell": {"a": 7.794, "c": 6.663}, "sites": [["Tl", "4a", 0, 0, 0.25], ["In", "4b", 0, 0.5, 0.25], ["S", "8h", 0.1685, 0.6685, 0]], "relaxed_in": "r²SCAN+rVV10", "before_relaxation": {"source": "a calculated one from the Materials Project", "space_group": "I4/mcm", "cell": {"a": 7.897, "c": 6.703}, "sites": [["Tl", "4a", 0, 0, 0.25], ["In", "4b", 0, 0.5, 0.25], ["S", "8h", 0.1659, 0.6659, 0]]}}, "values": {"formation_energy_eV_per_atom": -0.683, "energy_above_hull_meV_per_atom": 30, "cohesive_energy_eV_per_atom": 3.47, "band_gap_eV": 1.14, "gap_is_direct": true, "least_direct_gap_eV": 1.14, "density_g_per_cm3": 6.29, "volume_Å3_per_atom": 25.29, "magnetic_order": "none", "formation_energy_with_spin_orbit_eV_per_atom": -0.644, "band_gap_with_spin_orbit_eV": 0.91, "least_direct_gap_with_spin_orbit_eV": 0.91, "dimensions_of_bonding": 3, "is_polar": false, "nearest_neighbours_Å": {"In–S": 2.5, "Tl–Tl": 3.33}, "neighbours": {"Tl": "2 Tl at 3.33 Å and 8 S at 3.34 Å [TlS₈ square antiprism]", "In": "4 S at 2.50 Å [InS₄ tetrahedron, angles 96 to 116°]", "S": "2 In at 2.50 Å (84° apart) and 4 Tl at 3.34 Å"}, "shortest_distances_of_other_pairs_Å": {"In–In": 3.33, "Tl–In": 3.9}, "lowest_mixture_of_other_formulas": [{"formula": "TlIn3S5", "space_group": "C2/m", "share_of_atoms": 0.562, "formation_energy_eV_per_atom": -0.753, "structure_is_from": "the Materials Project"}, {"formula": "Tl3InS3", "space_group": "P2_1/m", "share_of_atoms": 0.438, "formation_energy_eV_per_atom": -0.595, "structure_is_by_analogy": true}], "energy_above_that_mixture_meV_per_atom": 0}, "measured": ["Measured on TlInS2 (C2/c): band gap 2.2 eV (indirect).", "Measured on TlInS2 (monoclinic layered, C2/c): band gap 2.23 eV (300 K, optical measurements).", "Measured on TlInS2 (layered, C2/c): band gap 2.28 eV (fundamental absorption edge).", "Measured on TlInS2 (layered, C2/c): smallest direct gap 2.58 eV (10 K, absorption and reflection spectroscopy).", "Measured on TlInS2 (monoclinic layered, C2/c): smallest direct gap 2.28 eV (300 K, optical measurements).", "Measured on TlInS2 (P63/mmc): volume 23.43 Å³/atom (diffraction).", "Measured on TlInS2 (P63/mmc): volume 23.63 Å³/atom (diffraction)."], "notes_on_the_results": {"notes": ["Through its 8 S, Tl shares faces with 2 Tl, edges with 4 Tl and 4 In, and corners with 8 Tl and 8 In. Through its 4 S, In shares edges with 4 Tl and 2 In, and corners with 8 Tl.", "The crystal lies 30 meV per atom above another structure of this formula, a measured one (COD 7222901) in space group P6_3/mmc. That structure has a formation energy of −0.714 eV per atom and 23.7 Å³ per atom, and is listed with 8 atoms in its primitive cell. On its own mesh of k-points, that structure's gap is 0.7 eV in r²SCAN+rVV10 (a full calculation, which looks between those k-points, may find it up to 1 eV narrower, or closed).", "No moments survive from a start with parallel spins.", "The band gap is direct, at the zone-boundary point k = (1, 0, 0). Here k is in the reciprocal axes of the conventional cell."], "on_the_method": {"known_error": "On compounds with a large volume per atom in our tests, it missed measured formation enthalpies by 0.06 eV per atom and volumes by 1.7% on average. Its competing phases and elements may have used any of our builds. Put on one zero, their energies agreed within 0.13 meV per atom in nine of ten, but about one magnetic run in fifty ended in another state."}}, "run_times": {"relaxation_and_ground_state": ["Our DFT code, r²SCAN+rVV10 single point, 2 runs (8 atoms): 6 s (3×3×3 k-mesh) and 8 s (45 k-points, spin-polarised) on 4 vCPUs (AMD EPYC).", "Our DFT code, r²SCAN+rVV10 relaxation (8 atoms, 45 k-points, 7 steps): 14 s on 4 vCPUs (AMD EPYC).", "Our DFT code, r²SCAN+rVV10 relaxation (8 atoms, 192 k-points, 5 steps): 8 s on 16 vCPUs (AMD EPYC).", "Our DFT code, r²SCAN+rVV10 single point with band energies, 2 runs (8 atoms, 45 k-points): 5 s (bands at 3 k-points) and 9 s (bands at 36 k-points) on 4 vCPUs (AMD EPYC).", "Our DFT code, r²SCAN+rVV10+SOC single point with band energies (8 atoms, 3×3×3 k-mesh, bands at 9 k-points): 11 s on 4 vCPUs (AMD EPYC).", "Our DFT code, r²SCAN+rVV10+SOC single point with band energies (8 atoms, 3×3×3 k-mesh, with a search for the band edges over many further k-points): 8 s on 16 vCPUs (AMD EPYC).", "Together these used 7.8 vCPU-minutes."]}}